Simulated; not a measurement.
{"formula": "SnF4", "space_group": "I4_1/a", "property": "Bader charges", "method": {"name": "r²SCAN, with Bader's analysis of the density", "program": "our DFT code", "known_error": "In our tests on over 100 crystals, our DFT code's and VASP's mean charges of an element differed by 0.01 e in the median, and by about 0.3 e at most, in perchlorates, where our DFT code's match a calculation with all the electrons."}, "notes": ["A Bader charge is not an oxidation state: in a salt it's usually smaller, and in an alloy it also counts how the atoms share the space.", "Our own script averages the atoms' charges, and gives any maximum of the density on a bond between two like atoms of a non-metal or metalloid to those atoms.", "The values leave out spin–orbit coupling.", "The remaining notes are on the crystal's structure and ground state.", "The gap of a halide in r²SCAN is typically 25 to 35% too narrow, by our tests."], "structure": {"origin_choice": 2, "cell": {"a": 4.906, "c": 9.774}, "sites": [["Sn", "4a", 0, 0.25, 0.125], ["F", "16f", 0.1718, 0.0465, 0.3019]], "relaxed_in": "r²SCAN", "starting_structure": "a calculated one from the Alexandria database"}, "values": {"mean_charges_e": {"Sn": 2.86, "F": -0.71}, "mean_basin_volumes_Å3": {"Sn": 8.9, "F": 12.5}}, "ground_state": {"method": "r²SCAN", "program": "our DFT code", "energy_above_hull_meV_per_atom": 21, "magnetic_order": "none"}, "notes_on_the_results": {"notes": ["The remaining notes are on the crystal's structure and ground state.", "The crystal's relaxation began in space group C2/c with 10 atoms in the primitive cell, and ended within 0.03 Å of the higher symmetry of space group I4_1/a.", "The crystal lies 21 meV per atom above another structure of this formula, a measured one (COD 1528582) in space group I4/mmm."]}, "run_times": {"this_property": ["Our DFT code, r²SCAN single point with Bader charges (10 atoms, 320 k-points): 20 s on 4 vCPUs (Intel Xeon)."]}}